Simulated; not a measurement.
{"material": "amorphous Sc₀.₇Ta₀.₃O₁.₈ on Si", "family": "amorphous insulators on silicon, germanium and other cubic channels", "design": {"channel": "Si", "host": "Sc", "guest": "Ta", "share": 0.3, "nitrogen": 0}, "what": "one periodic stack of amorphous Sc₀.₇Ta₀.₃O₁.₈ and Si(001), with two interfaces", "formula": "Sc28Ta12O88Si88", "method": "A stack is periodic, with two abrupt interfaces on Si(001), and has no native oxide, interlayer, hydrogen or fixed charge. The insulator has just enough extra anions to take the electrons of the faces' cut bonds. The insulator was melted and quenched between the faces by the learned potential PET-MAD, with every mass set to 25 u, under restraints that keep the channel whole, its back bonds free of anions, the anions apart and the film unpolarised. Then r²SCAN relaxed it for up to about eight steps at one k-point, with the channel's inner planes held, and lined up the two sides by the potentials at their atoms. The insulator's edges are medians over 6 cells of the glass alone, which PET-MAD quenched and r²SCAN relaxed. They are from PBE0 with 1/ε∞ of exact exchange, in one snapshot of PET-MAD's zero-point and 300 K vibrations. The channel's edges are HSE06's at r²SCAN's lattice, with the valence edge raised as spin–orbit coupling raises r²SCAN's. The code is our DFT code, but for the channel's lattice and spin–orbit shift and the glass's ε∞, which are VASP's.", "check_against_measurements": {"summary": "This method failed its check, against internal photoemission from one group on 12 channels and photoemission from seven groups on silicon. Between channels, a change in the insulator's conduction edge over the channel's valence edge was 0.68 eV off (root mean square), where 0.5 was allowed and predicting no change gives 0.70. A change of insulator was 0.69 eV off for electrons, against 0.64, and 0.87 for holes, against 0.92. Without silica, both were about twice as far off as predicting no change. Against internal photoemission, the conduction edges of insulators other than silica lay 0.5 eV too low on silicon, on average, and 0.5 eV too high on germanium. Barriers for holes were 0.7 eV too high on average, and Al₂O₃'s and HfO₂'s on silicon 0.9 to 2.3 eV too high. Nine of the alloy channels weren't compared, SiGe among them. The channel's gap, which the barrier for electrons subtracts, is unchecked, as are the density, the permittivity and the bonds.", "properties": {}}, "caveats": ["The potential feels no long-range field, and it sets where the ions near the interface end up, and so the interface's dipole. Melting eight pairs again in r²SCAN moved their mean barriers by up to 0.7 eV, and the standard errors leave that out.", "A stack has a gap if r²SCAN gives it over 0.3 eV at its one k-point. The others are averaged in, and the mean is unsound if they are the majority.", "By our own rule, a cell is partly crystallised if its cations' strongest Bragg peak is over half a perfect crystal's. Glassy ones have 0.15 to 0.4 of it, and some lie between.", "The hybrid's gaps of these glasses can miss those of real films by about 2 eV either way. Silica's is 9.9 eV against a measured 8.9 (Afanas'ev and Stesmans, 2000)."], "against_photoemission": "This very pair wasn't compared. In the check's Sc₂O₃ on Si, the insulator's conduction edge over the channel's valence edge is 0.33 eV below one group's measured value, and the barrier for holes is 0.51 eV above what follows from that group's gap of the insulator. This design may miss by another amount.", "this_stack": {"electron_barrier_ev": 1.459, "hole_barrier_ev": 3.27, "r2scan_gap_at_one_k_point_ev": 1.315}, "mean_of_all_stacks": {"electron_barrier_ev": 1.297, "hole_barrier_ev": 3.435, "percent_with_a_gap": 100.0}, "partly_crystallised": false, "strongest_bragg_peak_of_the_cations": 0.235, "mean_atom_of_the_channel_faces": {"bonds_to_insulator_anions": 2.0, "bonds_to_insulator_cations": 0.0, "bonds_along_the_face": 0.0, "share_with_under_four_bonds": 0.0}, "largest_force_left_ev_angstrom": 0.074, "quench_ps": 13.8, "structure_from_learned_potential": {"lattice_angstrom": [[10.88, 0.0, 0.0], [0.0, 10.88, 0.0], [0.0, 0.0, 29.747]], "sites_fractional": [["Si", 0.9869, 0.9841, 0.4591], ["Si", 0.2809, 0.2775, 0.4574], ["Si", 0.9803, 0.4775, 0.4574], ["Si", 0.2866, 0.7572, 0.4634], ["Si", 0.4782, 0.9779, 0.4558], ["Si", 0.7723, 0.2724, 0.461], ["Si", 0.4904, 0.4829, 0.4543], ["Si", 0.7809, 0.7669, 0.4605], ["Si", 0.1276, 0.3745, 0.4129], ["Si", 0.3738, 0.1237, 0.4117], ["Si", 0.1323, 0.8676, 0.4176], ["Si", 0.3781, 0.6227, 0.4108], ["Si", 0.6297, 0.3697, 0.4117], ["Si", 0.876, 0.1252, 0.4143], ["Si", 0.6296, 0.8708, 0.4148], ["Si", 0.8759, 0.622, 0.4124], ["Si", 0.0015, 0.2482, 0.3671], ["Si", 0.2457, 0.9977, 0.3674], ["Si", 0.0042, 0.7496, 0.368], ["Si", 0.248, 0.5015, 0.3659], ["Si", 0.5015, 0.2471, 0.3661], ["Si", 0.7491, 0.0012, 0.3676], ["Si", 0.5043, 0.7496, 0.3665], ["Si", 0.7488, 0.5007, 0.3661], ["Si", 0.125, 0.125, 0.32], ["Si", 0.375, 0.375, 0.32], ["Si", 0.125, 0.625, 0.32], ["Si", 0.375, 0.875, 0.32], ["Si", 0.625, 0.125, 0.32], ["Si", 0.875, 0.375, 0.32], ["Si", 0.625, 0.625, 0.32], ["Si", 0.875, 0.875, 0.32], ["Si", 0.0, 0.0, 0.2743], ["Si", 0.25, 0.25, 0.2743], ["Si", 0.0, 0.5, 0.2743], ["Si", 0.25, 0.75, 0.2743], ["Si", 0.5, 0.0, 0.2743], ["Si", 0.75, 0.25, 0.2743], ["Si", 0.5, 0.5, 0.2743], ["Si", 0.75, 0.75, 0.2743], ["Si", 0.125, 0.375, 0.2286], ["Si", 0.375, 0.125, 0.2286], ["Si", 0.125, 0.875, 0.2286], ["Si", 0.375, 0.625, 0.2286], ["Si", 0.625, 0.375, 0.2286], ["Si", 0.875, 0.125, 0.2286], ["Si", 0.625, 0.875, 0.2286], ["Si", 0.875, 0.625, 0.2286], ["Si", 0.0, 0.25, 0.1829], ["Si", 0.25, 0.0, 0.1829], ["Si", 0.0, 0.75, 0.1829], ["Si", 0.25, 0.5, 0.1829], ["Si", 0.5, 0.25, 0.1829], ["Si", 0.75, 0.0, 0.1829], ["Si", 0.5, 0.75, 0.1829], ["Si", 0.75, 0.5, 0.1829], ["Si", 0.125, 0.125, 0.1371], ["Si", 0.375, 0.375, 0.1371], ["Si", 0.125, 0.625, 0.1371], ["Si", 0.375, 0.875, 0.1371], ["Si", 0.625, 0.125, 0.1371], ["Si", 0.875, 0.375, 0.1371], ["Si", 0.625, 0.625, 0.1371], ["Si", 0.875, 0.875, 0.1371], ["Si", 0.9991, 0.0032, 0.0889], ["Si", 0.2446, 0.2494, 0.0911], ["Si", 0.9976, 0.5036, 0.0904], ["Si", 0.244, 0.7522, 0.0917], ["Si", 0.4999, 0.0032, 0.0907], ["Si", 0.7515, 0.2458, 0.0899], ["Si", 0.5025, 0.5018, 0.0931], ["Si", 0.7475, 0.7499, 0.0901], ["Si", 0.1209, 0.3762, 0.0452], ["Si", 0.365, 0.1205, 0.0452], ["Si", 0.1229, 0.8754, 0.0429], ["Si", 0.3721, 0.6238, 0.05], ["Si", 0.627, 0.3789, 0.0472], ["Si", 0.8732, 0.1234, 0.0397], ["Si", 0.628, 0.8816, 0.0444], ["Si", 0.8675, 0.6218, 0.0427], ["Si", 0.9836, 0.2718, 0.9966], ["Si", 0.2709, 0.9726, 0.9947], ["Si", 0.9775, 0.7647, 0.9994], ["Si", 0.274, 0.4788, 0.0034], ["Si", 0.4742, 0.2742, 0.0086], ["Si", 0.7706, 0.973, 0.9914], ["Si", 0.48, 0.7659, 0.0072], ["Si", 0.7671, 0.4718, 0.9952], ["O", 0.7293, 0.9788, 0.6657], ["O", 0.2645, 0.4169, 0.7455], ["O", 0.2296, 0.2569, 0.8552], ["Ta", 0.582, 0.1452, 0.9105], ["O", 0.4499, 0.4365, 0.8072], ["O", 0.6727, 0.6211, 0.6634], ["O", 0.9095, 0.437, 0.6776], ["O", 0.0261, 0.045, 0.5063], ["O", 0.0144, 0.544, 0.5946], ["O", 0.3021, 0.7594, 0.9073], ["O", 0.5669, 0.7607, 0.882], ["O", 0.4232, 0.9024, 0.8299], ["Sc", 0.5463, 0.4744, 0.6467], ["O", 0.3832, 0.8708, 0.4734], ["O", 0.1674, 0.5414, 0.8663], ["O", 0.1106, 0.2309, 0.6812], ["O", 0.4768, 0.096, 0.6732], ["O", 0.8775, 0.8678, 0.9817], ["Sc", 0.1242, 0.1474, 0.5494], ["O", 0.7117, 0.5056, 0.9453], ["O", 0.7766, 0.8062, 0.7261], ["Sc", 0.6148, 0.8347, 0.627], ["O", 0.3969, 0.6018, 0.6468], ["O", 0.0065, 0.8149, 0.7802], ["O", 0.2394, 0.7049, 0.7179], ["O", 0.7214, 0.193, 0.5954], ["O", 0.607, 0.0002, 0.7628], ["Sc", 0.6497, 0.6028, 0.5484], ["Ta", 0.6456, 0.6973, 0.7235], ["Ta", 0.783, 0.3689, 0.7166], ["O", 0.25, 0.2505, 0.5975], ["O", 0.7684, 0.4906, 0.5818], ["O", 0.3743, 0.3732, 0.9876], ["O", 0.7666, 0.1834, 0.7136], ["Sc", 0.1235, 0.3814, 0.6134], ["Sc", 0.057, 0.7058, 0.728], ["O", 0.2274, 0.5445, 0.9572], ["Sc", 0.8253, 0.321, 0.5636], ["O", 0.0423, 0.7789, 0.546], ["O", 0.9769, 0.9485, 0.6037], ["Sc", 0.134, 0.1426, 0.9009], ["O", 0.2217, 0.7169, 0.5969], ["O", 0.5485, 0.2088, 0.9681], ["Ta", 0.9446, 0.7758, 0.8355], ["O", 0.5435, 0.9908, 0.5964], ["Sc", 0.814, 0.0432, 0.8765], ["O", 0.5585, 0.5504, 0.4949], ["O", 0.4921, 0.2548, 0.8767], ["Sc", 0.2613, 0.1246, 0.8024], ["O", 0.5332, 0.8156, 0.6953], ["Sc", 0.3672, 0.3436, 0.5534], ["O", 0.6312, 0.0497, 0.8539], ["O", 0.39, 0.3787, 0.4766], ["Ta", 0.3479, 0.9193, 0.8851], ["Sc", 0.8744, 0.8609, 0.5511], ["O", 0.0012, 0.2777, 0.5754], ["Sc", 0.7868, 0.3869, 0.881], ["O", 0.7238, 0.0116, 0.9413], ["Sc", 0.3644, 0.3862, 0.8627], ["O", 0.7198, 0.2355, 0.511], ["O", 0.4752, 0.2041, 0.5708], ["Sc", 0.4559, 0.9817, 0.7227], ["O", 0.6784, 0.3516, 0.664], ["O", 0.9084, 0.6113, 0.8371], ["O", 0.211, 0.9985, 0.6561], ["Sc", 0.1497, 0.8863, 0.5988], ["O", 0.0435, 0.5433, 0.5002], ["O", 0.7468, 0.9849, 0.5422], ["Ta", 0.1664, 0.656, 0.9133], ["Sc", 0.3797, 0.6312, 0.5798], ["O", 0.2446, 0.0136, 0.5688], ["Sc", 0.9549, 0.2081, 0.8083], ["O", 0.4778, 0.549, 0.7281], ["O", 0.7362, 0.5298, 0.743], ["O", 0.4929, 0.4725, 0.5805], ["O", 0.3761, 0.8638, 0.9884], ["O", 0.7593, 0.7205, 0.5121], ["Sc", 0.6338, 0.1769, 0.7994], ["O", 0.2396, 0.4852, 0.5678], ["O", 0.9538, 0.3541, 0.8527], ["Ta", 0.6214, 0.0951, 0.5516], ["O", 0.8019, 0.8665, 0.8491], ["Sc", 0.365, 0.0989, 0.6124], ["O", 0.6782, 0.5389, 0.8637], ["O", 0.9675, 0.7159, 0.67], ["O", 0.9848, 0.0961, 0.8661], ["O", 0.7453, 0.2163, 0.9024], ["O", 0.4255, 0.3608, 0.6819], ["Ta", 0.1162, 0.6238, 0.5518], ["Sc", 0.8615, 0.5888, 0.6342], ["Ta", 0.5786, 0.6104, 0.9109], ["O", 0.5329, 0.0545, 0.4975], ["O", 0.6096, 0.7032, 0.787], ["O", 0.2654, 0.682, 0.5103], ["O", 0.8771, 0.3733, 0.9811], ["Sc", 0.0358, 0.4898, 0.8216], ["O", 0.4394, 0.521, 0.901], ["Sc", 0.6285, 0.495, 0.8003], ["O", 0.2738, 0.0173, 0.7426], ["Ta", 0.434, 0.3535, 0.7459], ["O", 0.1709, 0.4836, 0.6696], ["O", 0.4222, 0.1955, 0.7754], ["Ta", 0.311, 0.561, 0.699], ["Ta", 0.1318, 0.0736, 0.7059], ["O", 0.0553, 0.2209, 0.9535], ["O", 0.9233, 0.3358, 0.7576], ["O", 0.886, 0.8742, 0.4732], ["Sc", 0.0769, 0.3881, 0.7194], ["O", 0.0386, 0.6966, 0.9559], ["O", 0.0723, 0.7827, 0.8762], ["Sc", 0.7854, 0.0052, 0.7364], ["O", 0.611, 0.3326, 0.7504], ["O", 0.2283, 0.0083, 0.9435], ["Sc", 0.6557, 0.1534, 0.6577], ["O", 0.9793, 0.9889, 0.7075], ["O", 0.8781, 0.3763, 0.4786], ["Sc", 0.8885, 0.8804, 0.6554], ["O", 0.2275, 0.0151, 0.8569], ["O", 0.791, 0.7751, 0.6069], ["O", 0.106, 0.165, 0.7696], ["O", 0.5479, 0.6851, 0.969], ["O", 0.0553, 0.5459, 0.7582], ["O", 0.2342, 0.2397, 0.5072], ["O", 0.8134, 0.0965, 0.7986], ["Sc", 0.6047, 0.8606, 0.827], ["O", 0.4642, 0.0098, 0.9162], ["O", 0.5395, 0.724, 0.5802], ["O", 0.7133, 0.3333, 0.8238]]}, "structure_after_r2scan": {"lattice_angstrom": [[10.88, 0.0, 0.0], [0.0, 10.88, 0.0], [0.0, 0.0, 29.747]], "sites_fractional": [["Si", 0.9824, 0.9889, 0.4597], ["Si", 0.2797, 0.281, 0.4559], ["Si", 0.9774, 0.4779, 0.4569], ["Si", 0.2847, 0.764, 0.4605], ["Si", 0.4797, 0.9789, 0.4544], ["Si", 0.772, 0.2703, 0.4599], ["Si", 0.4905, 0.4863, 0.4532], ["Si", 0.7784, 0.7705, 0.4606], ["Si", 0.126, 0.3768, 0.4123], ["Si", 0.374, 0.1259, 0.4116], ["Si", 0.1285, 0.8721, 0.4179], ["Si", 0.3777, 0.6261, 0.4101], ["Si", 0.6294, 0.3709, 0.4118], ["Si", 0.8758, 0.1264, 0.4132], ["Si", 0.6289, 0.8711, 0.4138], ["Si", 0.8746, 0.6249, 0.4128], ["Si", 0.0019, 0.2493, 0.3663], ["Si", 0.2456, 0.9988, 0.3673], ["Si", 0.0041, 0.7507, 0.3678], ["Si", 0.2488, 0.5026, 0.3655], ["Si", 0.502, 0.2481, 0.3657], ["Si", 0.7492, 0.0009, 0.3668], ["Si", 0.5045, 0.7501, 0.3655], ["Si", 0.7495, 0.5014, 0.3659], ["Si", 0.125, 0.125, 0.32], ["Si", 0.375, 0.375, 0.32], ["Si", 0.125, 0.625, 0.32], ["Si", 0.375, 0.875, 0.32], ["Si", 0.625, 0.125, 0.32], ["Si", 0.875, 0.375, 0.32], ["Si", 0.625, 0.625, 0.32], ["Si", 0.875, 0.875, 0.32], ["Si", 0.0, 0.0, 0.2743], ["Si", 0.25, 0.25, 0.2743], ["Si", 0.0, 0.5, 0.2743], ["Si", 0.25, 0.75, 0.2743], ["Si", 0.5, 0.0, 0.2743], ["Si", 0.75, 0.25, 0.2743], ["Si", 0.5, 0.5, 0.2743], ["Si", 0.75, 0.75, 0.2743], ["Si", 0.125, 0.375, 0.2286], ["Si", 0.375, 0.125, 0.2286], ["Si", 0.125, 0.875, 0.2286], ["Si", 0.375, 0.625, 0.2286], ["Si", 0.625, 0.375, 0.2286], ["Si", 0.875, 0.125, 0.2286], ["Si", 0.625, 0.875, 0.2286], ["Si", 0.875, 0.625, 0.2286], ["Si", 0.0, 0.25, 0.1829], ["Si", 0.25, 0.0, 0.1829], ["Si", 0.0, 0.75, 0.1829], ["Si", 0.25, 0.5, 0.1829], ["Si", 0.5, 0.25, 0.1829], ["Si", 0.75, 0.0, 0.1829], ["Si", 0.5, 0.75, 0.1829], ["Si", 0.75, 0.5, 0.1829], ["Si", 0.125, 0.125, 0.1371], ["Si", 0.375, 0.375, 0.1371], ["Si", 0.125, 0.625, 0.1371], ["Si", 0.375, 0.875, 0.1371], ["Si", 0.625, 0.125, 0.1371], ["Si", 0.875, 0.375, 0.1371], ["Si", 0.625, 0.625, 0.1371], ["Si", 0.875, 0.875, 0.1371], ["Si", 0.9994, 0.0032, 0.0888], ["Si", 0.2451, 0.2485, 0.0913], ["Si", 0.9972, 0.5034, 0.0902], ["Si", 0.2457, 0.7504, 0.0916], ["Si", 0.5016, 0.0019, 0.091], ["Si", 0.7514, 0.2468, 0.0896], ["Si", 0.5036, 0.5013, 0.0929], ["Si", 0.7483, 0.7494, 0.0902], ["Si", 0.1205, 0.3749, 0.0453], ["Si", 0.3675, 0.1197, 0.0459], ["Si", 0.1241, 0.874, 0.0431], ["Si", 0.3742, 0.6225, 0.0492], ["Si", 0.629, 0.381, 0.0462], ["Si", 0.874, 0.1252, 0.0393], ["Si", 0.6309, 0.8824, 0.0442], ["Si", 0.8655, 0.6207, 0.0418], ["Si", 0.9833, 0.2735, 0.9957], ["Si", 0.2761, 0.9697, 0.9969], ["Si", 0.9763, 0.7653, 0.0003], ["Si", 0.2755, 0.4744, 0.0043], ["Si", 0.4773, 0.2722, 0.0093], ["Si", 0.7732, 0.9757, 0.9914], ["Si", 0.485, 0.7648, 0.0076], ["Si", 0.7652, 0.4736, 0.9919], ["O", 0.7308, 0.9835, 0.6639], ["O", 0.2552, 0.415, 0.7458], ["O", 0.2307, 0.2368, 0.8553], ["Ta", 0.5815, 0.1557, 0.9099], ["O", 0.4331, 0.4227, 0.8078], ["O", 0.669, 0.6074, 0.6649], ["O", 0.903, 0.4348, 0.679], ["O", 0.0185, 0.0534, 0.507], ["O", 0.0151, 0.5544, 0.5928], ["O", 0.2891, 0.7558, 0.9098], ["O", 0.5226, 0.772, 0.8799], ["O", 0.4166, 0.9328, 0.8281], ["Sc", 0.544, 0.469, 0.6473], ["O", 0.3827, 0.8749, 0.4731], ["O", 0.1701, 0.5263, 0.8677], ["O", 0.1173, 0.2169, 0.689], ["O", 0.4746, 0.1058, 0.6755], ["O", 0.8791, 0.8694, 0.981], ["Sc", 0.1214, 0.1576, 0.5485], ["O", 0.7075, 0.5086, 0.9418], ["O", 0.7732, 0.8035, 0.7198], ["Sc", 0.6231, 0.8603, 0.6145], ["O", 0.3954, 0.6006, 0.6489], ["O", 0.9777, 0.7918, 0.7834], ["O", 0.2279, 0.6938, 0.7207], ["O", 0.717, 0.1941, 0.5946], ["O", 0.6092, 0.986, 0.7639], ["Sc", 0.6475, 0.6024, 0.5485], ["Ta", 0.6356, 0.7024, 0.7197], ["Ta", 0.7776, 0.369, 0.7198], ["O", 0.2491, 0.2629, 0.5962], ["O", 0.7667, 0.4875, 0.581], ["O", 0.3756, 0.3692, 0.9877], ["O", 0.7383, 0.177, 0.7218], ["Sc", 0.1243, 0.3992, 0.609], ["Sc", 0.0453, 0.6954, 0.7304], ["O", 0.2226, 0.5367, 0.9582], ["Sc", 0.8238, 0.3203, 0.5625], ["O", 0.0381, 0.7867, 0.5432], ["O", 0.9716, 0.9443, 0.6047], ["Sc", 0.1357, 0.1291, 0.9028], ["O", 0.2206, 0.7262, 0.5948], ["O", 0.5565, 0.2066, 0.9697], ["Ta", 0.9225, 0.7566, 0.8396], ["O", 0.5161, 0.0064, 0.5973], ["Sc", 0.8095, 0.0434, 0.8766], ["O", 0.5566, 0.5498, 0.4953], ["O", 0.4812, 0.267, 0.8829], ["Sc", 0.2758, 0.0853, 0.8069], ["O", 0.5304, 0.8196, 0.6922], ["Sc", 0.3647, 0.3524, 0.551], ["O", 0.6285, 0.061, 0.8517], ["O", 0.3884, 0.3826, 0.4748], ["Ta", 0.3588, 0.9103, 0.8887], ["Sc", 0.8692, 0.8624, 0.5523], ["O", 0.9998, 0.2856, 0.5755], ["Sc", 0.7819, 0.3965, 0.8748], ["O", 0.7276, 0.0173, 0.9411], ["Sc", 0.3455, 0.3834, 0.8649], ["O", 0.7229, 0.2248, 0.5101], ["O", 0.4731, 0.212, 0.5682], ["Sc", 0.457, 0.9805, 0.7221], ["O", 0.6786, 0.3454, 0.6655], ["O", 0.8949, 0.5885, 0.8442], ["O", 0.2142, 0.9944, 0.6571], ["Sc", 0.148, 0.8943, 0.6004], ["O", 0.0398, 0.5452, 0.4996], ["O", 0.7131, 0.9594, 0.56], ["Ta", 0.1606, 0.6476, 0.9144], ["Sc", 0.3791, 0.6359, 0.5836], ["O", 0.2374, 0.0259, 0.5702], ["Sc", 0.9663, 0.1905, 0.8091], ["O", 0.4704, 0.555, 0.7327], ["O", 0.7356, 0.5263, 0.7452], ["O", 0.4914, 0.4764, 0.5812], ["O", 0.3824, 0.863, 0.9878], ["O", 0.7567, 0.7218, 0.5121], ["Sc", 0.644, 0.1764, 0.7929], ["O", 0.2409, 0.4957, 0.5654], ["O", 0.9501, 0.3439, 0.8488], ["Ta", 0.6102, 0.1025, 0.5524], ["O", 0.7863, 0.8589, 0.8532], ["Sc", 0.3552, 0.109, 0.6147], ["O", 0.6574, 0.5497, 0.8598], ["O", 0.9657, 0.7076, 0.671], ["O", 0.9826, 0.0879, 0.868], ["O", 0.7432, 0.2257, 0.8987], ["O", 0.4162, 0.3682, 0.6835], ["Ta", 0.1156, 0.6355, 0.5482], ["Sc", 0.8594, 0.586, 0.6336], ["Ta", 0.5639, 0.6173, 0.9083], ["O", 0.542, 0.0512, 0.4963], ["O", 0.6062, 0.7123, 0.7841], ["O", 0.2573, 0.6886, 0.5069], ["O", 0.8776, 0.3761, 0.9793], ["Sc", 0.0347, 0.4831, 0.8235], ["O", 0.4282, 0.5246, 0.9019], ["Sc", 0.6062, 0.5027, 0.7964], ["O", 0.2793, 0.9937, 0.7432], ["Ta", 0.4212, 0.3406, 0.7479], ["O", 0.1677, 0.479, 0.6687], ["O", 0.422, 0.1791, 0.7729], ["Ta", 0.3083, 0.5552, 0.7011], ["Ta", 0.1337, 0.0585, 0.7104], ["O", 0.0569, 0.2199, 0.9531], ["O", 0.9218, 0.3122, 0.7539], ["O", 0.8749, 0.8856, 0.4753], ["Sc", 0.0692, 0.3842, 0.7172], ["O", 0.0357, 0.6938, 0.9569], ["O", 0.0601, 0.7645, 0.8749], ["Sc", 0.7854, 0.9975, 0.7367], ["O", 0.5962, 0.3398, 0.7484], ["O", 0.2369, 0.005, 0.9454], ["Sc", 0.6518, 0.154, 0.6595], ["O", 0.9786, 0.9757, 0.7089], ["O", 0.8756, 0.3756, 0.4786], ["Sc", 0.8853, 0.8711, 0.6569], ["O", 0.2218, 0.9909, 0.8624], ["O", 0.7946, 0.7643, 0.6071], ["O", 0.1138, 0.1274, 0.7745], ["O", 0.5524, 0.69, 0.9672], ["O", 0.042, 0.5343, 0.7594], ["O", 0.2333, 0.2459, 0.5063], ["O", 0.8181, 0.0871, 0.7988], ["Sc", 0.5952, 0.8724, 0.8249], ["O", 0.4691, 0.0145, 0.9162], ["O", 0.5385, 0.7286, 0.5793], ["O", 0.7043, 0.3407, 0.8189]]}, "definitions": "The barrier for holes is the channel's valence edge less the insulator's, and that for electrons is the insulator's conduction edge less the channel's. By our own rule, the glass's valence edge passes over one filled level for every 20 anions, which in oxides usually puts it 0.2 to 0.7 eV under the highest, and with nitrogen can put it further. Its conduction edge passes over up to as many empty levels that are spread over fewer than ten atoms.", "run_times": ["r²SCAN and HSE06 on the channel's crystal in our DFT code (8 atoms): 26 s on 16 vCPUs (Intel Xeon).", "melt, quench and vibrations of the glass with PET-MAD, 6 runs (101 atoms): 3,150 to 4,320 s each on 4 vCPUs (AMD EPYC).", "r²SCAN relaxation of the glass in our DFT code, 6 runs (101 atoms): 267 to 1,305 s each on 16 vCPUs (AMD EPYC, Intel Xeon).", "levels of the glass in our DFT code, once with HSE06 and twice with dielectric-dependent PBE0, 6 runs (101 atoms): 251 to 356 s each on 16 vCPUs (AMD EPYC).", "melt and quench of the insulator on the channel with PET-MAD, 10 runs (216 atoms): 497 to 1,253 s each on 16 vCPUs (AMD EPYC, Intel Xeon).", "r²SCAN relaxation of the stack in our DFT code, 10 runs (216 atoms): 117 to 337 s each on 16 vCPUs (AMD EPYC, Intel Xeon)."]}